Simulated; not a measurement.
{"material": "Pd(111) on BaF₂(111) (fluorite structure)", "family": "metal films on oxides and halides", "design": {"metal": "Pd(111)", "substrate": "BaF2(111)"}, "interface": "Pd(111) on BaF₂(111) (fluorite structure)", "metal_structure": "fcc", "model": "A clean film on a clean face, at 0 K. It is strained to a common cell with at least six of its atoms to a layer, and never to a smaller one or a multiple of that, even where the two lattices match, so it usually meets the face at many different sites. The work of adhesion is the work to part them, or twice the metal's surface energy if that is less. The contact angle follows from it by the Young–Dupré equation.", "method": "r²SCAN+rVV10 with PAW at 450 eV, in the DFT code. The learned potential PET-MAD searched for the face's reconstruction and the film's placing, and DFT relaxed the lowest that it found, with the ceramic's lower half held and the film's outer layers rigid. There is no dipole correction. Each material's crystal and surface energy, and an insulator's band edges, were calculated once beforehand, and aren't among this design's timed runs.", "check_against_measurements": {"summary": "The work of adhesion was compared with published wetting, mostly read at second hand (Harding 1970, Ogino 1973, Li 1992, Gladkikh 2015, and others). Nearly all is of liquid drops, whose works were divided by 0.78, the median ratio of the liquids' measured tensions to the calculated surface energies. On 46 pairs, changes were 0.73 J/m² off, against 0.84 for predicting none, but changes of substrate alone were no better than predicting none, and Fe, Co and Ni on silica came out about 1 J/m² too low. So the least change is supported only for a change of metal. A single contact angle, fitted to all pairs, does better, at 0.60. Pairs that reacted in the laboratory were left out, though some are allowed here, such as Ti on MgO. The angle was not scored, and the height and the barrier are unchecked. Three pairs that were found later, on Y₂O₃ and BaTiO₃, were missed by 0.4 to 0.6 J/m², and leave those figures nearly as they are. Only 16 of the listed crystals were compared, so the rest are unchecked, as are films of Sb, Bi and compounds.", "properties": {"work of adhesion": {"bar": "missed, with an error in a change of 0.73 J/m² where at most 0.45 was allowed, and 73% of signs right where 80% were needed", "least_change_taken_as_resolved": "0.8 J/m²"}}, "failed": {"a work of adhesion's change between two substrates": "an error in a change of 0.68 J/m², against a bar of 0.45 and 0.60 for predicting no change"}}, "known_limit": "The work to part is the strained film's, while the metal's surface energy is the unstrained one. The contact angle, the cap on the work of adhesion and any interface energy therefore mix the two, and may be biased where the strain changes the film's area by over 5%, as it does in this cell. The size of that bias wasn't calculated.", "work_of_adhesion_J_per_m2": 0.64, "work_to_part_J_per_m2": 0.64, "work_to_part_before_sides_relax_J_per_m2": 0.68, "work_to_part_by_PET_MAD_J_per_m2": 0.38, "given_back_as_sides_relax_J_per_m2": {"film": 0.02, "ceramic": 0.01}, "contact_angle_degrees": 131, "metal_surface_energy_J_per_m2": 1.89, "ceramic_surface_energy_mean_of_both_faces_J_per_m2": 0.43, "first_layer_above_highest_ceramic_atom_angstrom": 2.35, "first_layer_to_nearest_ceramic_atom": {"Pd–F": {"least_angstrom": 2.39, "mean_angstrom": 2.87, "film_atoms": 7, "film_atoms_near_the_least": 3, "near_means_within_angstrom": 0.35}, "Pd–Ba": {"least_angstrom": 3.35, "mean_angstrom": 3.59, "film_atoms": 7, "film_atoms_near_the_least": 6, "near_means_within_angstrom": 0.35}}, "in_the_top_angstrom_of_a_cell_of_the_bare_face": "1 F and 1 Ba", "area_angstrom2": 49.3, "film_principal_strains": [0.0365, 0.0365], "angle_as_laid_between_film_shortest_in_plane_bond_and_face_shortest_repeat_degrees": 10.9, "k_mesh": [4, 4, 1], "electron_barrier_with_HSE06_edges_eV": 4.12, "ceramic_HSE06_gap_on_its_mesh_eV": 8.87, "barrier_range_over_the_middle_atoms_eV": 0.05, "barrier_definition": "The bulk's HSE06 conduction edge, lined up on the electrostatic potential at the slab's middle atoms, less the slab's r²SCAN+rVV10 Fermi level. The range is the span of those atoms' line-ups. That span is between single sites of a thin, relaxed slab, and isn't the mean's error. In 173 test designs the innermost atoms alone moved the mean by at most about 0.25 eV.", "bulk_HSE06_and_r2SCAN_edges_seconds_on_16_CPUs": 5, "structure_relaxed_by_PET_MAD": {"cell_angstrom": [[0.0, 7.546, 0.0], [-6.535, -3.773, 0.0], [0.0, 0.0, 28.759]], "elements": ["F", "F", "F", "Ba", "Ba", "Ba", "F", "F", "F", "F", "F", "F", "Ba", "Ba", "Ba", "F", "F", "F", "F", "F", "F", "Ba", "Ba", "Ba", "F", "F", "F", "Pd", "Pd", "Pd", "Pd", "Pd", "Pd", "Pd", "Pd", "Pd", "Pd", "Pd", "Pd", "Pd", "Pd", "Pd", "Pd", "Pd", "Pd", "Pd", "Pd", "Pd", "Pd", "Pd", "Pd", "Pd", "Pd", "Pd", "Pd"], "positions_angstrom": [[-6.53, -1.258, 5.5], [-4.351, 2.515, 5.5], [-2.173, 6.288, 5.5], [-2.176, 1.257, 6.322], [-6.533, 1.257, 6.322], [-4.355, 5.03, 6.322], [-4.351, 0.0, 7.232], [-2.172, 3.774, 7.232], [-6.529, 3.774, 7.232], [-2.177, 1.259, 8.972], [-6.534, 1.259, 8.972], [-4.355, 5.032, 8.972], [-4.357, -0.0, 9.886], [-2.178, 3.773, 9.886], [0.0, 0.0, 9.886], [-6.527, -1.26, 10.82], [-4.359, 2.518, 10.821], [-2.172, 6.298, 10.818], [-4.349, 0.013, 12.586], [-2.17, 3.783, 12.575], [-6.525, 3.785, 12.591], [-6.52, -1.257, 13.467], [-4.36, 2.527, 13.468], [-2.165, 6.315, 13.463], [-2.198, 1.333, 14.375], [-6.568, 1.216, 14.351], [-4.273, 5.043, 14.36], [-5.254, 2.811, 16.741], [-4.332, 0.108, 16.695], [-3.449, 4.946, 16.592], [-7.113, 0.702, 16.589], [-6.204, 5.508, 16.744], [-8.96, -1.542, 16.6], [-8.062, 3.338, 16.734], [-4.945, 4.429, 18.886], [-3.992, 1.729, 18.868], [-3.102, 6.558, 18.863], [-6.825, 2.264, 18.881], [-5.899, -0.396, 18.866], [-8.686, 0.116, 18.76], [-7.76, 4.971, 18.885], [-4.641, 6.046, 21.012], [-3.707, 3.351, 21.012], [-2.774, 0.656, 21.012], [-6.508, 3.89, 21.012], [-5.574, 1.195, 21.012], [-8.375, 1.734, 21.012], [-7.442, -0.961, 21.012], [-5.263, 2.812, 23.259], [-4.33, 0.117, 23.259], [-3.396, 4.968, 23.259], [-7.13, 0.656, 23.259], [-6.197, 5.507, 23.259], [-8.998, -1.5, 23.259], [-8.064, 3.351, 23.259]]}, "structure_relaxed_by_DFT": {"cell_angstrom": [[0.0, 7.546, 0.0], [-6.535, -3.773, 0.0], [0.0, 0.0, 28.759]], "elements": ["F", "F", "F", "Ba", "Ba", "Ba", "F", "F", "F", "F", "F", "F", "Ba", "Ba", "Ba", "F", "F", "F", "F", "F", "F", "Ba", "Ba", "Ba", "F", "F", "F", "Pd", "Pd", "Pd", "Pd", "Pd", "Pd", "Pd", "Pd", "Pd", "Pd", "Pd", "Pd", "Pd", "Pd", "Pd", "Pd", "Pd", "Pd", "Pd", "Pd", "Pd", "Pd", "Pd", "Pd", "Pd", "Pd", "Pd", "Pd"], "positions_angstrom": [[-6.53, -1.258, 5.5], [-4.351, 2.515, 5.5], [-2.173, 6.288, 5.5], [-2.176, 1.257, 6.322], [-6.533, 1.257, 6.322], [-4.355, 5.03, 6.322], [-4.351, 0.0, 7.232], [-2.172, 3.774, 7.232], [-6.529, 3.774, 7.232], [-2.177, 1.259, 8.972], [-6.534, 1.259, 8.972], [-4.355, 5.032, 8.972], [-4.357, 0.0, 9.886], [-2.178, 3.773, 9.886], [0.0, 0.0, 9.886], [-6.531, -1.26, 10.801], [-4.36, 2.517, 10.802], [-2.176, 6.297, 10.8], [-4.356, 0.014, 12.554], [-2.174, 3.784, 12.541], [-6.529, 3.783, 12.555], [-6.523, -1.259, 13.466], [-4.365, 2.527, 13.468], [-2.17, 6.319, 13.461], [-2.192, 1.333, 14.282], [-6.58, 1.222, 14.29], [-4.284, 5.035, 14.283], [-5.262, 2.816, 16.71], [-4.332, 0.109, 16.67], [-3.446, 4.954, 16.567], [-7.114, 0.688, 16.558], [-6.214, 5.5, 16.712], [-8.974, -1.54, 16.57], [-8.062, 3.333, 16.703], [-4.94, 4.435, 18.846], [-3.985, 1.733, 18.824], [-3.101, 6.546, 18.821], [-6.822, 2.25, 18.842], [-5.91, -0.397, 18.823], [-8.685, 0.114, 18.74], [-7.772, 4.968, 18.845], [-4.642, 6.039, 20.959], [-3.708, 3.344, 20.959], [-2.774, 0.649, 20.959], [-6.509, 3.883, 20.959], [-5.575, 1.188, 20.959], [-8.376, 1.727, 20.959], [-7.442, -0.968, 20.959], [-5.264, 2.805, 23.206], [-4.33, 0.11, 23.206], [-3.397, 4.961, 23.206], [-7.131, 0.649, 23.206], [-6.198, 5.5, 23.206], [-8.998, -1.507, 23.206], [-8.065, 3.344, 23.206]]}, "run_times": ["search of a film's placings with PET-MAD (55 atoms): 29 s on 16 vCPUs (AMD EPYC).", "r²SCAN+rVV10 relaxation of a slab, 5 runs (27 to 55 atoms): 35 to 162 s each on 16 vCPUs (AMD EPYC, Intel Xeon).", "r²SCAN+rVV10 levels of a slab (55 atoms): 46 s on 16 vCPUs (AMD EPYC)."]}